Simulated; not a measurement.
{"property": "adsorption energy", "adsorbate": "Mo(CO)6", "adsorbate_name": "hexacarbonylmolybdenum", "adsorbate_formula": "C6MoO6", "surface": "bare bixbyite In₂O₃(111)", "series": ["Adsorption of compounds of Mo on bare bixbyite In₂O₃(111), changing the ligands", "Adsorption of Mo(CO)6 on bare oxides, changing the oxide", "Adsorption of Mo(CO)6 on bixbyite In₂O₃(111), changing how the surface is ended"], "definition": "The energy of the slab with one adsorbate, less those of the relaxed clean slab and the free adsorbate, so that a negative one means binding. It has no zero-point, thermal or spin–orbit term.", "method": "Plane-wave PAW DFT, with a dipole correction and Gaussian smearing of 0.01 eV, extrapolated to none. r²SCAN+rVV10 relaxed the slabs at a cutoff of 570 eV with the Γ point. rev-vdW-DF2, RPBE-D3 and HSE06-D3 are self-consistent single points on those structures, at 510 eV. D3 is the dftd3 library's, with zero damping for RPBE and Becke–Johnson damping for HSE06. The free adsorbate is in a box, at Γ, relaxed from a conformer that the learned potential OrbMol chose. The DFT code's cutoffs are the middle of a smooth edge, and its single points have its search for lower electronic states. The slab's runs have no spin, and that with the adsorbate was tested for a magnetic state. This state may have a partly filled band, so it and the clean slab also had single points with a Γ-centred 3×3 mesh. Those move its energy in r²SCAN+rVV10 only by 0.04 eV (4% of the first value), and the first mesh's values are kept.", "slab": "The slab was cut from the bulk crystal, with 3 trilayers, of which the lowest is held. Its back is bare and relaxed. Its cell has 72 O and 48 In, and one adsorbate on one side, which is 0.56 per nm².", "search": "The learned potential PET-MAD with D3 and another learned potential proposed poses from 240 starts and 64 further moves. DFT took a few steps in 10 trials, and went on to relax 5. The search was for the whole molecule, and didn't look for its reactions, whose products may lie much lower. Starts were put in contact, so a barrier may lie between the gas and a structure here.", "known_errors": "Against 25 measured energies of small molecules on bare MgO, TiO₂ and ZnO, r²SCAN+rVV10 passed our check. It missed them by 0.12 eV on average (20% of their mean), always binding too strongly, and changes between like cases by 0.08 eV (23%). The other methods' errors in the energies were 9% in rev-vdW-DF2, 17% in RPBE-D3, 24% in HSE06-D3 and 19% in ωB97M-V. None of those adsorbates had Mo, so this case counts as unchecked. In 76 adsorptions of molecules on silicon and, less often, its oxide and nitride, mostly weak ones, the mean differences from our values corrected to CCSD(T) were 8% (0.05 eV) for r²SCAN+rVV10, 10% for rev-vdW-DF2, 12% for ωB97M-V, 15% for RPBE-D3 and 17% for HSE06-D3. In 70 random cases, two searches that were at least as thorough as this one differed by over 0.05 eV in five (by up to 1.2 eV, or about 50%), and in a sixth only one of them found a minimum with the molecule whole. So a lower structure is missed in a few per cent or more. In 25 cases, 1.3 to 2 times the area moved the energy by 0.02 eV on average (1%), and 0.19 at most. In 27 cases on nine crystalline faces, a slab half as thick again moved it by 0.01 eV on average (1%) and 0.08 at most, but on rutile TiO₂(110) the thickness moved it by up to 0.3 eV (12%).", "doubts": ["Some of these results are doubtful; see the notes after them."], "adsorption_energy_eV": {"r²SCAN+rVV10": -1.11, "rev-vdW-DF2": -0.66, "RPBE-D3": -0.38, "HSE06-D3": -1.23}, "agreement": "The 4 functionals agree on the sign. They span 0.85 eV, or 77% of r²SCAN+rVV10's value.", "in_r²SCAN+rVV10": {"geometry": {"about": "A bond here is a distance within 0.4 Å of the sum of two covalent radii, or 0.3 Å with H.", "binding": "1 of its C is bonded to 1 O of the surface; 2 of its O are each bonded to 1 In of the surface. Within the slab 1 In–O bond opened.", "bonds_to_the_surface": {"adsorbate C (which had bonds to 1 Mo and 1 O) to surface O (which had bonds to 3 In)": {"ang": [1.33], "bond_index_ICOBI": [1.2]}, "adsorbate O (which had bonds to 1 C) to surface In (which had bonds to 5 O)": {"ang": [2.11, 2.46], "bond_index_ICOBI": [0.44, 0.2]}}, "height_of_its_lowest_O_over_the_outermost_O_ang": 0.92, "its_most_changed_bonds_free_and_adsorbed_ang": {"Mo–C": [[2.054, 2.232], [2.054, 1.98], [2.054, 2.031], [2.054, 2.076]], "C–O": [[1.141, 1.27], [1.141, 1.175], [1.141, 1.149], [1.141, 1.147]]}, "angles_free_and_adsorbed_deg": {"at its bonded C": [[180.0], [118.5]]}, "largest_move_in_the_slab_but_for_H_ang": {"O": 0.5}, "shortest_distance_to_its_periodic_images_ang": 8.87}, "parts_of_the_energy_eV": {"straining_the_slab": 1.66, "straining_the_adsorbate": 2.1, "joining_the_two_in_those_shapes": -4.87}, "rVV10's_term_within_the_whole_eV": -0.55, "bader_charges_e": {"net_on_the_adsorbate's_atoms": -0.09, "at_its_closest_bonds_before_and_after": {"adsorbate C (which had bonds to 1 Mo and 1 O)": [0.93, 1.24], "surface O (which had bonds to 3 In)": [-1.24, -1.29], "adsorbate O (which had bonds to 1 C)": [-1.18, -1.25], "surface In (which had bonds to 5 O)": [1.89, 1.92]}}, "dipole_of_the_free_adsorbate_debye": 0.0, "shift_of_the_vacuum_level_on_adsorption_eV": 0.64, "other_relaxed_structures": [{"binding": "1 of its C is bonded to 1 O of the surface; 1 of its O is bonded to 2 In of the surface; 1 of its O is bonded to 1 In of the surface. Within the slab 2 In–O bonds opened.", "closest_bonds": ["adsorbate C (which had bonds to 1 Mo and 1 O) to surface O (which had bonds to 3 In), 1.27 Å", "adsorbate O (which had bonds to 1 C) to surface In (which had bonds to 6 O), 2.26 Å"], "energy_from_the_same_zero_eV": -1.11}, {"binding": "1 of its C is bonded to 1 O of the surface; 1 of its O is bonded to 1 In of the surface; its Mo is bonded to 1 O of the surface. Within the slab 1 In–O bond opened.", "closest_bonds": ["adsorbate C (which had bonds to 1 Mo and 1 O) to surface O (which had bonds to 3 In), 1.29 Å", "adsorbate O (which had bonds to 1 C) to surface In (which had bonds to 5 O), 2.25 Å"], "energy_from_the_same_zero_eV": -0.93}, {"binding": "Its O is near enough to the surface's In for a long or partial bond.", "closest_bonds": ["adsorbate O (which had bonds to 1 C) to surface In (which had bonds to 5 O), 2.77 Å"], "energy_from_the_same_zero_eV": -0.83}], "structure": {"about": "In Å, from the slab's nearest atom, with z along the outward normal.", "cell_ang": [[14.324, 0.0, 0.0], [-7.162, 12.405, 0.0], [0.0, 0.0, 29.0]], "adsorbate": ["Mo -1.19 -1.32 2.65", "C -2.86 -1.68 1.64", "O -3.76 -1.78 0.90", "C -2.03 0.29 3.62", "O -2.52 1.14 4.20", "C -0.96 0.06 0.92", "O -1.88 0.92 0.71", "C -1.63 -2.41 4.31", "O -1.92 -3.01 5.24", "C -0.39 -3.07 1.95", "O 0.01 -4.12 1.71", "C 0.73 -0.73 3.17", "O 1.80 -0.39 3.36"], "nearest_atoms_of_the_slab": ["O 0.00 0.00 0.00", "In -1.85 1.58 -1.30", "In -3.52 -1.99 -1.53", "O -1.76 -2.94 -0.88", "O 1.34 -2.82 -0.70", "In -0.23 -1.66 -1.51", "O -0.09 -5.86 -0.82", "O -2.01 -0.43 -2.08", "O -1.92 3.66 -0.82", "O -5.26 -0.82 -1.74", "In 1.73 -4.82 -1.15", "O -3.80 2.01 -1.96", "O -4.06 -4.15 -1.66", "In 1.60 1.30 -1.15", "O -0.07 2.15 -2.29", "In -1.92 -4.91 -1.42"]}}, "orbital_levels_from_the_vacuum_eV": {"about": "A thin slab's edges differ from a thick crystal's, and may be those of either face. An empty level within 1.2 eV of the vacuum is left out.", "r²SCAN+rVV10": {"clean_slab_over_the_whole_zone": {"highest_filled": -6.5, "lowest_empty": -5.09}, "free_adsorbate": {"highest_filled": -6.56, "lowest_empty": -2.65}, "with_the_adsorbate_on_the_mesh": {"highest_filled": -5.86, "lowest_empty": -5.68, "shares_of_those_on_the_adsorbate": [0.92, 0.06]}}, "HSE06": {"clean_slab_over_the_whole_zone": {"highest_filled": -7.18, "lowest_empty": -4.79}, "free_adsorbate": {"highest_filled": -6.91, "lowest_empty": -2.27}, "with_the_adsorbate_on_the_mesh": {"highest_filled": -6.1, "lowest_empty": -5.62, "shares_of_those_on_the_adsorbate": [0.96, 0.02]}}}, "notes_on_the_results": {"doubts": ["With the adsorbate the slab has little or no gap in r²SCAN+rVV10, so the energy may depend more than usual on the cell, the mesh and the functional."]}, "runs_below": "They are those on the slab with its adsorbate, and any that ran out of memory. The references' had like inputs, and are left out with their warnings. The first steps were stopped after six on purpose, which the DFT code can call a failure.", "run_times": ["relaxations with a learned potential, and not DFT (133 atoms): 48 s on one shared H100.", "search for poses with the learned potential PET-MAD-S 1.6.0 and D3 (133 atoms): 2,210 s on 16 vCPUs (AMD EPYC).", "r²SCAN+rVV10 first steps from several poses in the DFT code, 3 runs (133 atoms): 195 to 1,457 s each on 8 vCPUs (AMD EPYC, Intel Xeon).", "r²SCAN+rVV10 relaxation, 5 runs (133 atoms): 121 to 756 s each on 8 vCPUs (AMD EPYC, Intel Xeon).", "r²SCAN+rVV10 single point, 5 runs (133 atoms): 159 to 623 s each on 16 vCPUs (AMD EPYC, Intel Xeon).", "rev-vdW-DF2 and RPBE single points (133 atoms): 81 s on 8 vCPUs (AMD EPYC).", "HSE06 single point (133 atoms): 735 s on 8 vCPUs (AMD EPYC)."]}